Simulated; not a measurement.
{"material": "amorphous SiO₂/largely crystalline HfO₂ with an oxide layer of Ac, at 10.9×10¹⁴ cations/cm²", "family": "thinner and thicker dipole layers between amorphous silica and largely crystalline hafnia", "design": {"dopant": "Ac", "codopant": null, "share": 50, "cations": 12}, "added_cations_1e14_per_cm2": {"Ac": 10.88}, "method": "Learned potentials made this structure. NEP89 quenched the two films, and PET-MAD relaxed them, and then, with every mass set to 25 u, melted the middle of the stack at 5000 K, held it at 3200 K for 4.5 ps, cooled it to 1400 K in 9 ps and then to 100 K, and relaxed it. r²SCAN at 500 eV (PAW, Γ point, dipole correction) then relaxed it for up to 12 steps, towards 0.12 eV/Å. Atoms tagged 0 stayed where the potentials put them, and those tagged 2 moved as one body. The undoped stacks' and crystalline oxides' values were calculated beforehand in the DFT code, with the same PAW files. A threshold shift is the vacuum step of a blank, which is the same stack with a layer of HfO₂, less this stack's. The blank's layer has as many cations as this one. What HSE06 adds to the blank is taken from a blank with eight. No cell was tested for whether bonds still join the silica to the hafnia.", "check_against_measurements": "At this dose the method failed its check. With La, Al and Y, mean shifts from the blank were 0.37 V off, where predicting no shift gives 0.29, though the three came out in the measured order. From the stack with no layer, which wasn't the check's zero, they were 0.20 V off. The measured values were interpolated or scaled from other doses, and the other elements and quantities are unchecked at this one. No measured shift was compared for Ac.", "limits": "There is no silicon channel, gate metal or fixed charge, and the layer was put at the interface by hand. The potentials have no explicit long-range electrostatics. PET-MAD's energies favour large dipoles more than r²SCAN's do, so it probably exaggerates differences between layers. The slab's free faces can set its gap. The melt's height is fixed by an assumed volume for each oxide, which the added thickness mostly repeats.", "note": "This is one small glass. Its step scatters from glass to glass by 0.6 to 1.2 V, depending on the layer, so only the mean of many is a prediction. A state's shares are as the DFT code divides it among the atoms, and another division would give other shares.", "zero_of_the_shifts": "The blank only adds HfO₂ to HfO₂, which should shift nothing, yet its vacuum step lies 0.41 ± 0.05 V from that of the stack with no layer, for an unknown cause. So the zero of these shifts is unsure by about that much, and those from the blank were mostly more negative than the measured ones.", "threshold_shift_of_all_cells_V": {"mean": -0.761, "standard_error": 0.081, "cells": 127, "mean_from_the_stack_with_no_layer": -0.349}, "r2SCAN": {"vacuum_step_hafnia_less_silica_eV": -0.347, "slab_gap_eV": 3.375, "highest_filled_state_shares": {"Si": 0.0, "O": 0.89, "Hf": 0.0, "Ac": 0.1}, "lowest_empty_state_shares": {"Si": 0.21, "O": 0.59, "Hf": 0.16, "Ac": 0.04}, "threshold_shift_V": -1.798, "largest_force_left_eV_per_angstrom": 0.119, "dopants": {"Ac": {"effective_coordination_number": 6.0, "oxygen_bond_angstrom": 2.551, "share_of_its_oxygens_on_Si": 0.3, "share_of_its_oxygens_on_Hf": 0.57}}, "Si_O_Si_bridges": 42, "oxygens_on_one_Si": 11, "O_O_bonds": 0}, "structure_from_the_learned_potentials": {"cell_angstrom": [10.5, 10.5, 31.0], "elements": "Si O O Si O O Si O O O O O O O O O O O Si Si O Si O O O O Si Si O O Si O O Si Si O Si O Si Si O O O O Si Si O O O O O O O Si Si O O O Si Si Si O O Si O O O Si O O O Si O Hf Hf O Hf O O O Hf O O Hf O O O O O O Hf Hf Hf O O O O Hf O Hf Hf O O Hf Hf O O Hf O Hf Hf O Hf O Hf O Hf O O O O O Hf O O Hf O O O Hf O O O O O O O O O O O Hf O Hf O O O O O Ac Ac O O O Ac Ac Ac O O Ac O Ac O O Ac O O Ac O Ac O Ac O Ac", "tags": "110110010111001001101111011001000100010100000111100100100011011010001010111222122112212221121211222211121221122221121111221122121121211221221112111111111111111111111111111111", "positions_angstrom": [[2.793, 9.534, 10.767], [3.127, 8.181, 11.631], [6.627, 9.704, 5.148], [7.039, 10.412, 11.686], [7.534, 4.637, 9.938], [6.718, 4.893, 7.342], [4.509, 2.993, 8.055], [5.845, 2.986, 8.979], [7.6, 8.615, 7.44], [6.14, 1.238, 11.855], [9.158, 5.282, 14.51], [6.904, 9.804, 10.1], [5.556, 5.339, 5.004], [1.045, 4.351, 5.665], [3.932, 9.774, 9.624], [8.348, 3.036, 8.005], [1.243, 9.675, 5.279], [9.2, 6.184, 11.247], [0.161, 6.012, 10.578], [0.204, 8.68, 6.055], [3.798, 5.623, 12.253], [8.756, 1.071, 15.788], [2.772, 0.306, 11.739], [0.323, 7.045, 9.383], [4.457, 6.346, 7.124], [9.354, 2.486, 15.292], [2.975, 6.582, 11.292], [7.862, 9.688, 6.225], [9.864, 2.401, 5.968], [0.242, 4.497, 10.002], [4.021, 10.445, 8.164], [7.293, 3.114, 5.557], [2.915, 6.08, 5.031], [1.34, 3.459, 9.507], [3.371, 5.82, 8.187], [4.822, 3.277, 6.475], [7.117, 3.914, 8.585], [9.219, 9.076, 9.634], [1.555, 5.878, 5.921], [7.613, 6.068, 10.687], [3.652, 4.265, 8.604], [3.831, 10.454, 5.044], [1.917, 5.953, 7.502], [3.85, 1.557, 8.254], [6.113, 4.17, 6.003], [2.222, 0.889, 13.173], [7.344, 7.224, 9.597], [10.329, 8.844, 13.177], [2.704, 2.424, 13.337], [1.891, 1.73, 5.897], [5.171, 9.845, 7.183], [0.545, 0.926, 13.142], [8.015, 0.734, 6.713], [0.844, 2.901, 6.402], [9.777, 10.366, 13.149], [9.223, 9.119, 5.547], [2.683, 10.059, 7.329], [0.941, 3.118, 8.015], [0.198, 8.645, 9.208], [7.705, 8.744, 9.132], [2.395, 0.167, 5.842], [3.291, 6.489, 9.668], [8.669, 0.207, 12.016], [8.362, 2.306, 6.534], [1.331, 9.384, 10.075], [4.749, 7.971, 5.125], [0.517, 7.113, 5.664], [4.431, 6.442, 5.51], [6.635, 9.314, 12.828], [0.293, 8.938, 7.662], [2.333, 2.861, 10.501], [5.069, 9.499, 5.584], [7.132, 7.722, 21.65], [6.938, 2.098, 21.749], [2.491, 1.699, 17.545], [3.707, 9.186, 24.176], [4.824, 7.438, 24.465], [6.189, 0.435, 25.937], [1.701, 6.288, 20.978], [3.705, 5.691, 24.176], [4.822, 0.436, 24.462], [8.263, 2.228, 20.228], [10.181, 4.403, 19.766], [7.488, 9.18, 25.566], [3.707, 2.188, 24.174], [10.236, 7.716, 22.303], [8.957, 5.684, 24.177], [6.233, 2.18, 23.979], [8.632, 0.43, 25.988], [6.135, 9.118, 17.363], [10.32, 5.813, 21.335], [2.239, 9.185, 25.57], [3.115, 5.38, 21.981], [3.383, 3.938, 25.989], [6.565, 7.454, 15.097], [7.299, 4.185, 21.512], [8.632, 3.929, 25.986], [4.821, 3.939, 24.462], [8.636, 7.432, 25.994], [7.484, 2.18, 25.563], [5.683, 9.208, 21.822], [10.061, 4.123, 22.386], [5.544, 5.308, 16.77], [2.236, 2.187, 25.565], [0.105, 9.905, 18.277], [0.94, 3.937, 25.938], [8.958, 9.18, 24.176], [1.312, 9.459, 21.878], [7.358, 10.453, 21.58], [10.076, 7.432, 24.468], [10.072, 3.932, 24.463], [0.987, 9.175, 23.985], [7.487, 5.681, 25.566], [2.312, 0.668, 21.681], [8.8, 8.784, 21.171], [3.388, 7.439, 25.996], [3.748, 2.129, 21.846], [4.879, 0.491, 22.448], [5.091, 9.422, 20.007], [8.744, 9.446, 19.306], [6.235, 9.178, 23.981], [6.195, 7.432, 25.939], [4.834, 4.772, 18.526], [4.726, 3.96, 22.447], [6.19, 3.935, 25.937], [2.236, 5.687, 25.568], [1.089, 1.33, 18.909], [0.983, 2.18, 23.981], [6.642, 5.793, 19.503], [8.066, 4.265, 19.348], [6.234, 5.682, 23.98], [7.13, 1.232, 15.962], [0.984, 5.681, 23.983], [3.748, 8.237, 15.707], [1.376, 6.203, 11.624], [3.382, 0.438, 25.987], [8.956, 2.179, 24.173], [1.749, 5.869, 15.389], [0.945, 7.431, 25.944], [0.941, 0.437, 25.938], [9.081, 6.875, 20.158], [6.179, 5.851, 21.561], [5.35, 2.126, 20.6], [10.072, 0.431, 24.463], [8.648, 5.096, 17.61], [1.794, 10.074, 17.132], [5.546, 3.997, 14.054], [10.284, 8.222, 17.152], [3.317, 3.417, 18.421], [1.401, 8.51, 15.193], [6.57, 0.771, 18.508], [3.385, 6.223, 18.107], [4.666, 7.307, 22.339], [4.262, 0.745, 17.494], [7.365, 3.953, 15.702], [1.341, 5.115, 17.758], [7.925, 7.452, 17.756], [1.577, 3.056, 16.361], [10.128, 10.435, 22.061], [8.264, 7.282, 13.536], [6.778, 6.13, 12.019], [4.712, 3.161, 12.081], [6.571, 3.349, 18.31], [2.778, 10.405, 14.309], [3.806, 8.676, 18.157], [4.427, 5.499, 20.512], [9.074, 10.425, 14.656], [0.232, 2.256, 21.016], [9.284, 0.586, 17.235], [4.453, 6.058, 14.797], [2.354, 3.573, 21.526], [0.651, 3.913, 14.299], [1.002, 9.089, 19.983], [5.471, 9.794, 15.004]]}, "structure_after_r2SCAN": {"cell_angstrom": [10.5, 10.5, 31.0], "elements": "Si O O Si O O Si O O O O O O O O O O O Si Si O Si O O O O Si Si O O Si O O Si Si O Si O Si Si O O O O Si Si O O O O O O O Si Si O O O Si Si Si O O Si O O O Si O O O Si O Hf Hf O Hf O O O Hf O O Hf O O O O O O Hf Hf Hf O O O O Hf O Hf Hf O O Hf Hf O O Hf O Hf Hf O Hf O Hf O Hf O O O O O Hf O O Hf O O O Hf O O O O O O O O O O O Hf O Hf O O O O O Ac Ac O O O Ac Ac Ac O O Ac O Ac O O Ac O O Ac O Ac O Ac O Ac", "tags": "110110010111001001101111011001000100010100000111100100100011011010001010111222122112212221121211222211121221122221121111221122121121211221221112111111111111111111111111111111", "positions_angstrom": [[2.762, 9.538, 10.745], [3.089, 8.191, 11.602], [6.627, 9.704, 5.148], [6.914, 10.44, 11.582], [7.552, 4.649, 9.907], [6.718, 4.893, 7.342], [4.509, 2.993, 8.055], [5.854, 2.971, 8.951], [7.6, 8.615, 7.44], [6.014, 1.254, 11.724], [8.913, 5.235, 14.351], [6.826, 9.838, 9.98], [5.556, 5.339, 5.004], [1.045, 4.351, 5.665], [3.908, 9.752, 9.601], [8.348, 3.036, 8.005], [1.243, 9.675, 5.279], [9.129, 6.224, 11.221], [0.072, 6.03, 10.545], [0.204, 8.68, 6.055], [3.715, 5.627, 12.223], [8.568, 0.957, 15.516], [2.739, 0.335, 11.672], [0.23, 7.021, 9.31], [4.457, 6.346, 7.124], [9.129, 2.347, 14.939], [2.932, 6.599, 11.264], [7.862, 9.688, 6.225], [9.864, 2.401, 5.968], [0.107, 4.494, 9.991], [4.021, 10.445, 8.164], [7.293, 3.114, 5.557], [2.915, 6.08, 5.031], [1.212, 3.454, 9.532], [3.371, 5.82, 8.187], [4.822, 3.277, 6.475], [7.117, 3.914, 8.585], [9.181, 9.097, 9.608], [1.555, 5.878, 5.921], [7.551, 6.08, 10.659], [3.652, 4.265, 8.604], [3.831, 10.454, 5.044], [1.917, 5.953, 7.502], [3.85, 1.557, 8.254], [6.113, 4.17, 6.003], [2.06, 0.904, 13.073], [7.309, 7.226, 9.547], [10.237, 8.824, 12.834], [2.52, 2.434, 13.252], [1.891, 1.73, 5.897], [5.171, 9.845, 7.183], [0.401, 0.935, 12.893], [8.015, 0.734, 6.713], [0.844, 2.901, 6.402], [9.678, 10.33, 12.924], [9.223, 9.119, 5.547], [2.683, 10.059, 7.329], [0.941, 3.118, 8.015], [0.154, 8.631, 9.208], [7.665, 8.749, 9.121], [2.395, 0.167, 5.842], [3.28, 6.52, 9.639], [8.534, 0.284, 11.872], [8.362, 2.306, 6.534], [1.308, 9.362, 10.038], [4.749, 7.971, 5.125], [0.517, 7.113, 5.664], [4.431, 6.442, 5.51], [6.528, 9.304, 12.667], [0.293, 8.938, 7.662], [2.25, 2.884, 10.482], [5.069, 9.499, 5.584], [7.015, 7.699, 21.418], [6.806, 2.048, 21.573], [2.285, 1.579, 17.339], [3.604, 9.185, 24.032], [4.721, 7.436, 24.321], [6.086, 0.433, 25.793], [1.631, 6.37, 20.871], [3.602, 5.69, 24.032], [4.719, 0.435, 24.318], [8.142, 2.173, 20.092], [10.098, 4.391, 19.659], [7.384, 9.179, 25.422], [3.604, 2.187, 24.03], [10.102, 7.711, 22.184], [8.854, 5.682, 24.033], [6.13, 2.179, 23.835], [8.528, 0.429, 25.843], [5.846, 9.01, 17.277], [10.239, 5.812, 21.168], [2.136, 9.183, 25.425], [3.048, 5.399, 21.799], [3.28, 3.937, 25.845], [6.4, 7.501, 15.048], [7.174, 4.132, 21.391], [8.528, 3.928, 25.842], [4.718, 3.938, 24.318], [8.533, 7.431, 25.849], [7.381, 2.178, 25.419], [5.594, 9.2, 21.642], [9.959, 4.154, 22.263], [5.6, 5.364, 16.747], [2.133, 2.185, 25.42], [-0.216, 9.89, 18.058], [0.837, 3.936, 25.794], [8.855, 9.179, 24.032], [1.086, 9.471, 21.769], [7.231, 10.411, 21.354], [9.972, 7.431, 24.324], [9.968, 3.93, 24.319], [0.884, 9.174, 23.841], [7.384, 5.68, 25.422], [2.21, 0.608, 21.493], [8.717, 8.736, 20.831], [3.285, 7.438, 25.851], [3.622, 2.107, 21.662], [4.823, 0.523, 22.31], [4.83, 9.435, 19.919], [8.37, 9.392, 18.999], [6.132, 9.177, 23.837], [6.092, 7.431, 25.795], [4.687, 4.672, 18.366], [4.606, 3.936, 22.306], [6.087, 3.934, 25.793], [2.133, 5.686, 25.424], [0.877, 1.291, 18.74], [0.88, 2.179, 23.837], [6.572, 5.695, 19.349], [7.944, 4.156, 19.16], [6.131, 5.681, 23.836], [6.942, 1.048, 15.676], [0.881, 5.679, 23.839], [3.478, 8.18, 15.573], [1.323, 6.222, 11.53], [3.279, 0.437, 25.843], [8.853, 2.178, 24.029], [1.513, 5.79, 15.238], [0.842, 7.43, 25.8], [0.838, 0.435, 25.794], [8.992, 6.853, 20.003], [6.107, 5.821, 21.358], [5.214, 2.129, 20.424], [9.969, 0.43, 24.319], [8.635, 4.909, 17.468], [1.552, 9.966, 17.041], [5.294, 3.913, 14.079], [9.97, 8.24, 16.929], [3.194, 3.284, 18.192], [1.138, 8.43, 15.036], [6.38, 0.648, 18.33], [3.261, 6.041, 17.816], [4.563, 7.249, 22.195], [4.055, 0.619, 17.235], [7.214, 3.848, 15.544], [1.1, 4.942, 17.562], [7.59, 7.299, 17.436], [1.34, 2.906, 16.182], [10.005, 10.552, 22.103], [8.077, 7.34, 13.476], [6.647, 6.113, 11.928], [4.566, 3.171, 12.031], [6.449, 3.247, 18.141], [2.527, 10.409, 14.231], [3.578, 8.603, 18.0], [4.33, 5.463, 20.312], [9.044, 10.267, 14.477], [0.119, 2.257, 20.885], [9.084, 0.628, 17.016], [4.161, 5.949, 14.892], [2.263, 3.585, 21.349], [0.415, 3.835, 14.104], [0.33, 9.153, 19.975], [5.203, 9.757, 14.87]]}, "run_times": ["melt and quench of 2 cells with the learned potential PET-MAD, 64 runs (174 atoms): 2,699 to 5,147 s each on 4 vCPUs (AMD EPYC, Intel Xeon).", "r²SCAN relaxation, 128 runs (174 atoms): 419 to 4,135 s each on 16 vCPUs (AMD EPYC, Intel Xeon).", "a step, with no result as it stopped with an error, 8 runs: 7 to 9 s each on 16 vCPUs (AMD EPYC, Intel Xeon)."]}